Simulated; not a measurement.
{"property": "core-level binding energies and their shifts (XPS)", "surface": "α-cristobalite SiO₂(101) with 4.9 single silanols per nm²", "species": "What this step leaves on the surface.", "step": "Co-reactant's ligand exchange, on α-cristobalite SiO₂(101) with 4.9 single silanols per nm²: first HfCl₄ binds at O–H and loses Cl as HCl; and in this step MeNH₂ replaces the grafted group's Cl with NHMe, releasing HCl", "equation": "O–HfCl₃* + MeNH₂ → O–HfCl₂(NHMe)* + HCl", "notation": "A star marks what is bound to the surface. The atoms before a grafted atom count the surface's hydrogens that its ligands have taken, and it may be bonded to more.", "molecules": ["HfCl₄, hafnium tetrachloride", "MeNH₂, methylamine", "HCl, hydrogen chloride"], "structure_from": "r²SCAN+rVV10 in our DFT code relaxed it, after a search with a learned potential. In that functional the step's energy is +0.77 eV, where a negative one is downhill. That doesn't show that the step occurs, and the product may have lower forms.", "series": ["Core levels after a step on α-cristobalite SiO₂(101) with 4.9 single silanols per nm²: first MCl₄ binds at O–H and loses Cl as HCl; and in this step MeNH₂ replaces the grafted group's Cl with NHMe, releasing HCl, changing the central atom M", "Core levels after a step on α-cristobalite SiO₂(101) with 4.9 single silanols per nm²: first HfL₄ binds at O–H and loses L as HL; and in this step MeNH₂ replaces the grafted group's L with NHMe, releasing HL, changing the ligand L", "Core levels after a step on α-cristobalite SiO₂(101) with 4.9 single silanols per nm²: first HfCl₄ binds at O–H and loses Cl as HCl; and in this step HY replaces the grafted group's Cl with Y, releasing HCl, changing the molecule HY"], "slab": "The slab was cut from the bulk crystal, with two sheets of tetrahedra. Its lowest layers are held at the bulk's places, and their cut bonds are capped with H. Its top was annealed with the learned potential PET-MAD-S 1.6, and r²SCAN+rVV10 then chose among several forms. Here its cell has 64 O, 32 Si, 19 H, Hf, 2 Cl, C and N in all, on 1.63 nm², which makes 0.61 of the added species per nm².", "definition": "A binding energy is the energy that takes one electron out of that atom's core shell, with the other electrons relaxed and the nuclei held, as in the main line of an X-ray photoelectron spectrum (XPS). It counts from the clean face's vacuum level, with the substrate's own lines held where they are on the clean face, as spectra are aligned in practice. A measured spectrum counts from the sample's Fermi level, and so lies several eV lower, so it's the distances between the lines here, the substrate's included, that compare with one. A shift is this line less the other, so that a positive one is a higher binding energy. Its initial-state part is the change in the depth of the shell's Kohn–Sham level without a hole, and its final-state part is the rest, which is negative where the hole is better screened. Satellites, multiplets and vibrations are left out.", "method": "Plane-wave PAW DFT in VASP 6.6.1, in r²SCAN, HSE06 and PBEsol, all on that one structure, with a cutoff of 450 eV, real-space projectors, Gaussian smearing of 0.05 eV, the Γ point, and the Coulomb kernel cut off across the vacuum. The PAW files are O, Si_GW, H, Hf_sv_GW, Cl_GW, C and N_GW. Each energy is the difference of two self-consistent total energies, with and without the hole (ΔSCF). The hole is spherical and has no spin, and the rest of the core is frozen. The runs have no spin. The electron leaves the slab. Our own classical correction turns the thin slab, with a hole in every cell, into a thick solid with one hole. It treats the hole as a charge in a layered dielectric (after Komsa and Pasquarello, Phys. Rev. Lett. 110, 095505, 2013), whose permittivity is the slab's own answer to a field in r²SCAN. With a hole the bands' fillings are held, with few or no empty bands, so VASP's warnings of too few bands and of their order are expected. The energy is minimised until a step gains under 3 meV, or for at most 16 steps (twice, if those still gain over 30), in PBEsol from the ground state's orbitals, and then in each other functional from the last one's. That aims at the state which grows out of the ground state, though where the hole pulls an empty level down, electrons can drift into it. Charges are Bader's, from critic2, and count the hole's own. They're only a rough guide to a shift, since a hole makes its atom's basin swell, and the border between two atoms of one element moves easily. So a species' gain of Bader electrons overstates what the hole draws from the slab, most of all where its atom is bonded to the surface. A bond here is a distance within about 0.4 Å of the sum of two covalent radii.", "scale": "The calculation gives only differences, so each functional is made to match one measured line of each element, which no shift depends on: Hf 4f7/2 at 14.2 eV from the Fermi level in hafnium (as given by the X-Ray Data Booklet), with HSE06 made to match r²SCAN on HfCl4 gas instead; Cl 2p3/2 at 207.39 eV in HCl gas (as given by Beach, 1985); N 1s at 405.52 eV in NH3 gas (as given by Jana and Herbert, 2023); C 1s at 290.84 eV in CH4 gas (as given by Wang and Chong, 2025); O 1s at 539.9 eV in H2O gas (as given by Ozaki et al., 2016); Si 2p3/2 at 107.1 eV in SiH4 gas (our estimate from the 107.3 eV that Ozaki et al., 2016 give for Si 2p, which we take for the doublet's centre). ", "known_errors": "Our lab check was on OH, water and small molecules on oxides, half of them on TiO₂. r²SCAN missed 14 measured shifts between two lines of one element in one sample by 0.30 eV on average, or 11% of their mean size (HSE06 by 0.31 eV and PBEsol by 0.29 eV), and by 1.1 at most, and had the right sign in 14 of the 14 of 0.2 eV or more. It missed 4 distances between lines of unlike elements by 0.34 eV on average, or 0.16% (HSE06 by 0.26 eV and PBEsol by 0.53 eV), and by 0.5 at most. That met our own marks. It had no case like this one, with such a species on this sort of substrate, so these values' errors may be larger. A transition metal's own line in a compound is less sure: r²SCAN missed 6 measured shifts of Ti, Cr, Fe and Co between gases by 0.45 eV on average, or 18% (HSE06 by 0.30 eV). The scale of Hf is set in a metallic crystal, and carries over to other materials less well. On such scales r²SCAN's binding energies of gases were off from measurements by -0.1 to +0.1 eV for Sn, -1.2 to -0.3 eV for Ti, -1.1 to -0.3 eV for Cr, +0.3 to +0.4 eV for Fe and +0.2 to +0.9 eV for Co (at most 0.3%), and no other element was tested. A distance between such a line and another element's has that error too, and shifts between like compounds should be surer. On the molecules by which we chose the PAW files, r²SCAN's shifts differed on average from those of all-electron PySCF, whose whole core relaxes, by 0.04 eV for Hf (2%; 3 molecules; 0.25 eV in the final-state part alone), 0.09 eV for Cl (3%; 7 molecules; 0.03 eV in the final-state part alone), 0.04 eV for N (1%; 8 molecules; 0.02 eV in the final-state part alone), 0.05 eV for C (1%; 10 molecules; 0.03 eV in the final-state part alone), 0.03 eV for O (2%; 8 molecules; 0.05 eV in the final-state part alone) and 0.18 eV for Si (7%; 6 molecules; 0.11 eV in the final-state part alone). In tests on a few insulators and semiconductors, a line moved by 0.03 eV on average and 0.16 at most with the holes twice as far apart, at the same coverage (21 holes, in PBEsol); by 0.03 eV on average and 0.10 at most with a thicker slab (9 holes, in PBEsol); by 0.01 eV on average and 0.08 at most with a finer k-mesh (15 holes, in PBEsol); by 0.03 eV on average and 0.13 at most with a cutoff of 600 eV and exact projectors (9 holes, in r²SCAN). Between our thin slabs of one compound, the distance of the substrate's own lines from each other varies by up to about 0.4 eV (0.7 in SrTiO₃). No shift of a surface species from a free molecule was checked against measurements, and such a one also has the error of the face's vacuum level. The lines are for this coverage, and include the field of the species in the other cells. In three PBEsol tests outside metals, a quarter of the coverage moved a line by 0.14 to 0.37 eV, or 14 to 27% of the species' change to the vacuum level. A line also depends on its structure: bonds 0.02 Å shorter moved one molecule's Hf 4f by 0.22 eV.", "substrate": {"about": "Its own lines are of a hole on one atom near the clean slab's middle, which is only 4 Å under its outermost atoms, moved by their initial-state shifts to the mean of that element's atoms there.", "binding_energy_eV": {"Si 2p3/2": {"r²SCAN": 108.64, "HSE06": 108.69, "PBEsol": 108.4}, "O 1s": {"r²SCAN": 537.97, "HSE06": 537.95, "PBEsol": 537.94}}, "electronic_permittivity_in_the_slab's_middle_in_r²SCAN": 2.2, "change_of_the_vacuum_level_from_the_clean_face's_in_r²SCAN_eV": 0.12}, "lines": [{"line": "Hf 4f7/2", "atom": "Hf1", "which_is": "Hf in CH4Cl2HfN, bonded to N and 2 Cl, and to 2 O of the surface", "atoms_like_it_with_itself": 1, "bond_lengths_ang": {"N": [2.05], "Cl": [2.34, 2.4], "surface O": [1.94, 2.36]}, "height_over_the_clean_face's_outermost_heavy_atom_ang": 1.3, "binding_energy_eV": {"r²SCAN": 22.85, "HSE06": 22.86, "PBEsol": 22.47}, "shifts": [{"from": "free HfCl4's Hf bonded to 4 Cl", "eV": {"r²SCAN": -1.42, "HSE06": -1.41, "PBEsol": -1.42}, "initial-state_part_in_r²SCAN_eV": -0.84, "final-state_part_in_r²SCAN_eV": -0.58}], "in_r²SCAN": {"bader_charge_without_and_with_the_hole_e": [2.48, 2.54], "species'_gain_of_bader_electrons_with_the_hole": 0.29, "correction_for_the_hole's_images_already_included_eV": 2.21}}, {"line": "Cl 2p3/2", "atom": "Cl2", "which_is": "Cl in CH4Cl2HfN, bonded to Hf", "atoms_like_it_with_itself": 2, "bond_lengths_ang": {"Hf": [2.34]}, "height_over_the_clean_face's_outermost_heavy_atom_ang": 2.8, "binding_energy_eV": {"r²SCAN": 204.71, "HSE06": 204.74, "PBEsol": 204.75}, "shifts": [{"from": "free HfCl4's Cl bonded to Hf", "eV": {"r²SCAN": -1.42, "HSE06": -1.41, "PBEsol": -1.39}, "initial-state_part_in_r²SCAN_eV": -0.88, "final-state_part_in_r²SCAN_eV": -0.54}], "in_r²SCAN": {"bader_charge_without_and_with_the_hole_e": [-0.62, 0.11], "species'_gain_of_bader_electrons_with_the_hole": 0.14, "range_of_the_like_atoms'_initial-state_shifts_from_this_one_eV": [0.0, 0.23], "correction_for_the_hole's_images_already_included_eV": 2.3}}, {"line": "N 1s", "atom": "N3", "which_is": "N in CH4Cl2HfN, bonded to H, C and Hf", "atoms_like_it_with_itself": 1, "bond_lengths_ang": {"H": [1.02], "C": [1.47], "Hf": [2.05]}, "hydrogen_bonds": ["accepted from O, 1.83 Å from the H"], "height_over_the_clean_face's_outermost_heavy_atom_ang": 1.6, "binding_energy_eV": {"r²SCAN": 403.78, "HSE06": 403.82, "PBEsol": 403.88}, "shifts": [{"from": "free MeNH2's N bonded to 2 H and C", "eV": {"r²SCAN": -1.32, "HSE06": -1.29, "PBEsol": -1.26}, "initial-state_part_in_r²SCAN_eV": 0.75, "final-state_part_in_r²SCAN_eV": -2.07}], "in_r²SCAN": {"bader_charge_without_and_with_the_hole_e": [-1.36, -1.23], "species'_gain_of_bader_electrons_with_the_hole": 0.17, "correction_for_the_hole's_images_already_included_eV": 2.21}}, {"line": "C 1s", "atom": "C4", "which_is": "C in CH4Cl2HfN, bonded to 3 H and N", "atoms_like_it_with_itself": 1, "bond_lengths_ang": {"H": [1.09, 1.09, 1.09], "N": [1.47]}, "height_over_the_clean_face's_outermost_heavy_atom_ang": 1.2, "binding_energy_eV": {"r²SCAN": 291.1, "HSE06": 291.12, "PBEsol": 291.04}, "shifts": [{"from": "free MeNH2's C bonded to 3 H and N", "eV": {"r²SCAN": -0.51, "HSE06": -0.5, "PBEsol": -0.57}, "initial-state_part_in_r²SCAN_eV": 0.69, "final-state_part_in_r²SCAN_eV": -1.2}], "in_r²SCAN": {"bader_charge_without_and_with_the_hole_e": [0.32, -0.76], "species'_gain_of_bader_electrons_with_the_hole": 0.09, "correction_for_the_hole's_images_already_included_eV": 2.19}}, {"line": "O 1s", "atom": "O5", "which_is": "surface O bonded to H and Si, and to Hf of the species", "atoms_like_it_with_itself": 1, "bond_lengths_ang": {"H": [0.97], "Si": [1.67], "species Hf": [2.36]}, "height_over_the_clean_face's_outermost_heavy_atom_ang": 0.0, "binding_energy_eV": {"r²SCAN": 539.56, "HSE06": 539.57, "PBEsol": 539.45}, "shifts": [{"from": "the substrate's own line", "eV": {"r²SCAN": 1.59, "HSE06": 1.62, "PBEsol": 1.51}, "initial-state_part_in_r²SCAN_eV": 1.43, "final-state_part_in_r²SCAN_eV": 0.16}], "in_r²SCAN": {"bader_charge_without_and_with_the_hole_e": [-1.45, null], "correction_for_the_hole's_images_already_included_eV": 2.08}}, {"line": "O 1s", "atom": "O6", "which_is": "surface O bonded to Si, and to Hf of the species", "atoms_like_it_with_itself": 1, "bond_lengths_ang": {"Si": [1.61], "species Hf": [1.94]}, "height_over_the_clean_face's_outermost_heavy_atom_ang": -0.4, "binding_energy_eV": {"r²SCAN": 537.1, "HSE06": 537.08, "PBEsol": 537.12}, "shifts": [{"from": "the substrate's own line", "eV": {"r²SCAN": -0.88, "HSE06": -0.87, "PBEsol": -0.82}, "initial-state_part_in_r²SCAN_eV": -0.23, "final-state_part_in_r²SCAN_eV": -0.65}], "in_r²SCAN": {"bader_charge_without_and_with_the_hole_e": [-1.45, -0.83], "correction_for_the_hole's_images_already_included_eV": 2.07}}], "agreement_of_the_functionals": {"shifts_whose_sign_they_agree_on": 6, "shifts_whose_sign_they_disagree_on": 0, "their_mean_span": "0.06 eV, or 5% of the shifts' mean size"}, "clean_face's_top_atoms'_binding_energies_in_r²SCAN_eV": ["O bonded to H and Si, 0.3 Å deep: 538.52", "O bonded to 2 Si, 1.3 Å deep: 538.13", "O bonded to 2 Si, 1.9 Å deep: 538.04", "O bonded to 2 Si, 2.9 Å deep: 537.98"], "structure": {"about": "In Å, with z along the outward normal. The atoms with lines are numbered, and the rest of the species and the slab's nearest atoms follow.", "cell_ang": [[12.857, 0.0, 0.0], [-2.052, 12.692, 0.0], [0.0, 0.0, 21.0]], "atoms": ["Hf1 0.00 0.00 0.00", "Cl2 -1.75 0.00 1.55", "N3 0.40 1.99 0.30", "C4 1.49 2.91 -0.03", "O5 2.02 0.06 -1.22", "O6 -0.99 -0.34 -1.63", "Cl 1.25 -1.81 0.96", "H 1.66 2.94 -1.10", "H 1.24 3.93 0.28", "H 2.43 2.63 0.45", "H -0.03 2.27 1.17", "H 2.56 -0.68 -0.91", "Si -1.35 -0.97 -3.07", "Si 2.41 0.71 -2.71", "H -0.95 2.75 -0.68", "O 1.08 1.55 -3.05", "O -0.86 0.11 -4.19", "O -0.54 -2.35 -3.22", "H 1.94 -3.53 -0.89", "O 2.62 -0.50 -3.75", "O 3.69 1.66 -2.59", "O -2.91 -1.32 -3.30", "O -1.67 3.22 -1.19", "O -0.05 4.85 -2.58", "O 2.45 5.00 -3.33", "Si -0.11 1.54 -4.16", "O 2.50 -3.36 -1.65", "Si -1.34 3.87 -2.62"]}, "run_times": ["the ground state of a slab in VASP, in PBEsol and then r²SCAN and then HSE06, with its answer to a field (120 atoms): 1,767 s on 16 vCPUs (AMD EPYC).", "a core hole of a slab in VASP, in PBEsol and then r²SCAN and then HSE06, 6 runs (120 atoms): 690 to 1,520 s each on 16 vCPUs (AMD EPYC, Intel Xeon)."]}